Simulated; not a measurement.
{"formula": "SrCuAs2", "space_group": "Cmcm", "property": "electric field gradients and quadrupole couplings", "method": {"name": "r²SCAN", "program": "dft", "known_error": "In our tests on 74 crystals, 83 quadrupole couplings of various elements lay typically 10% from the measured ones, and within 25% four times in five, though small ones can be far off."}, "notes": ["The gradients are for atoms at rest. Vzz is the tensor's principal value of largest size. A coupling is the size of eQVzz/h, for the isotope's tabulated quadrupole moment Q (Stone, IAEA, INDC(NDS)-0833, 2021). A site's number counts its element's sites in the structure's order."], "caution": "Some of these results are doubtful; see the notes after them.", "values": {"sites": {"Sr": {"Vzz_1e21_V_per_m2": 1.75, "asymmetry": 0.13, "isotope": "87Sr", "quadrupole_coupling_size_MHz": 12.9, "highest_NQR_line_MHz": 2.14}, "Cu": {"Vzz_1e21_V_per_m2": 1.8, "asymmetry": 0.66, "Vzz_axis": "along c", "isotope": "63Cu", "quadrupole_coupling_size_MHz": 9.59, "highest_NQR_line_MHz": 5.13}, "As1": {"Vzz_1e21_V_per_m2": 27.3, "asymmetry": 0.33, "isotope": "75As", "quadrupole_coupling_size_MHz": 206, "highest_NQR_line_MHz": 105}, "As2": {"Vzz_1e21_V_per_m2": -19.3, "asymmetry": 0.24, "isotope": "75As", "quadrupole_coupling_size_MHz": 145, "highest_NQR_line_MHz": 73.4}}}, "structure": {"cell": {"a": 4.429, "b": 16.629, "c": 4.598}, "sites": [["Sr", "4c", 0, 0.1053, 0.25], ["Cu", "4c", 0, 0.3178, 0.25], ["As", "4c", 0, 0.4652, 0.25], ["As", "4c", 0, 0.7483, 0.25]], "relaxed_in": "r²SCAN", "starting_structure": "a calculated one from the Alexandria database"}, "ground_state": {"method": "r²SCAN", "program": "dft", "energy_above_hull_meV_per_atom": 26, "magnetic_order": "none"}, "notes_on_the_results": {"notes": ["By Löwdin's projections, Cu's d orbitals hold 9.70 electrons, and dxy + dx²−y² − (dxz + dyz)/2 − dz² is +0.02, with z along the axis of Vzz. These counts move charge from anions to cations, so they compare only between sites with like neighbours, and to about 0.03 electron. A positive imbalance makes Vzz more positive, but uneven p orbitals, which aren't counted, often outweigh it.", "At Sr, As1 and As2, a coarser mesh of k-points may change the gradient by up to a quarter, or by 0.04 × 10²¹ V/m² where it is small."]}, "run_times": {"this_property": ["r²SCAN single point with electric field gradients, 2 runs (8 atoms): 14 s (1,050 k-points) and 24 s (2,250 k-points) on 16 vCPUs (AMD EPYC).", "r²SCAN single point (8 atoms, 540 k-points): 40 s on 4 vCPUs (AMD EPYC).", "Together these used 13 vCPU-minutes."]}}